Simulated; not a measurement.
{"formula": "C4H10CdCl4F6N2", "space_group": "C2/c", "property": "band gap under pressure", "method": {"name": "r²SCAN+rVV10, from cells of slightly less and more volume with the shape and atoms relaxed, at 0 K", "program": "dft", "known_error": "In our tests of r²SCAN on nine mostly stiff crystals without moments, the gap's dE/d ln V was on average 1.0 eV from the measured one and its dE/dP 7 meV per GPa, though a soft crystal's error per GPa can be many times that."}, "notes": ["Its molecules, chains or layers are only weakly bound to one another, so the modulus, and any slope per GPa, is rough.", "The remaining notes are on the crystal's structure and ground state.", "The gap in r²SCAN+rVV10 is typically 20 to 30% too narrow, by our tests."], "values": {"gap_slope_with_pressure_meV_per_GPa": 83.1, "gap_slope_with_log_volume_eV": -1.33, "least_direct_gap_slope_with_log_volume_eV": -1.33, "hydrostatic_bulk_modulus_GPa": 16.0}, "structure": {"cell": {"a": 24.535, "b": 7.187, "c": 7.309, "beta": 87.7}, "sites": [["N", "8f", 0.1491, 0.2249, 0.4721], ["H", "8f", 0.094, 0.2208, 0.7002], ["H", "8f", 0.103, 0.4422, 0.5934], ["H", "8f", 0.1506, 0.2569, 0.3338], ["H", "8f", 0.1519, 0.0807, 0.482], ["H", "8f", 0.1831, 0.2826, 0.5305], ["Cd", "4c", 0.25, 0.25, 0], ["C", "8f", 0.05, 0.2609, 0.4556], ["C", "8f", 0.0991, 0.2933, 0.5697], ["Cl", "8f", 0.1459, 0.2088, 0.0286], ["Cl", "8f", 0.2374, 0.442, 0.6951], ["F", "8f", 0.004, 0.2997, 0.5518], ["F", "8f", 0.0471, 0.0843, 0.3962], ["F", "8f", 0.0521, 0.3708, 0.3061]], "relaxed_in": "r²SCAN+rVV10", "starting_structure": "a measured one from the Crystallography Open Database"}, "ground_state": {"method": "r²SCAN+rVV10", "program": "dft", "energy_above_hull_meV_per_atom": 91, "band_gap_eV": 4.38, "magnetic_order": "none"}, "notes_on_the_results": {"notes": ["With 2% less and more volume (steps of 0.02 in ln V), and the shape and atoms relaxed, the pressure changes by +0.35 and −0.29 GPa, which is a bulk modulus of 16.0 GPa. Each 1% of volume changes a by 0.52%, b by 0.26% and c by 0.22%, and the angles too.", "The r²SCAN+rVV10 gap changes by +28 meV when squeezed and by −25 meV when stretched, so dE/d ln V is −1.33 eV and dE/dP is 83.1 meV per GPa.", "The gap stays direct, so the least direct gap has nearly the same slope.", "The remaining notes are on the crystal's structure and ground state.", "Its volume ends 7% smaller than in the measured structure from which it began. The calculation leaves out thermal and zero-point expansion."]}, "run_times": {"this_property": ["r²SCAN+rVV10 relaxation in a fixed cell, 9 runs (54 atoms, 72 k-points): from 23 s (1 step) to 72 s (7 steps) on 16 vCPUs (AMD EPYC), summing to 8.1 min.", "r²SCAN+rVV10 single point with band energies, 3 runs (54 atoms, bands at 22 k-points): from 13 s (15 k-points) to 17 s (25 k-points) on 16 vCPUs (AMD EPYC), summing to 46 s.", "Together these used 2.4 vCPU-hours."]}}